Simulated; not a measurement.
{"formula": "Ac2ScInO6", "space_group": "P2_1/c", "property": "orbital make-up of the electronic states", "method": {"name": "r²SCAN, with Löwdin's projections of the states", "program": "our DFT code", "known_error": "In our tests on 61 crystals, our DFT code and VASP agreed within 0.05 eV on a centre and 1 point on a share nine times in ten, but another choice of orbitals often changes a share by 10 to 60% of itself, and typically moves a centre by 0.1 eV, or by 0.3 for an early metal's d and 0.7 for a metal's p."}, "notes": ["Our DFT code projects the states on free atoms' orbitals, made orthogonal by Löwdin's method, and our own script averages over energy, so counts and shares are approximate.", "A shell's centre is the mean energy of the middle 80% of its filled states, over all its element's atoms, and its marks are the means around their 10% and 90% points. Its count includes its share of the bonds, so a formally empty shell has one too.", "What a shell has below the lowest energy that is counted, as in the 2s bands of N, O and F, is left out, so its count can be short.", "Energies are from the valence-band top, and states are counted down to −12 eV, or −17 for In 5s. A shell may have gaps between its marks, so its centre is a mean and needn't be a level. Weight in a distant band can pull a mark far out, and the centre too.", "The shares of the highest filled and the lowest empty state are means over any states that are degenerate with them. Those within 0.3 eV can differ, since a flatter band nearby can outweigh that state.", "The d shells of Sc and Ac are wide enough to take in part of the neighbours' states, so their weight in the filled states can be too high.", "The f shell of Ac is empty in the free atom, so its count is mixed in from other states, and its weight in the filled states depends much on the projection.", "r²SCAN puts the empty f levels of Ac too low, so their share of the lowest empty states can be too high.", "These states are calculated without spin–orbit coupling, which would split In 5p.", "The remaining notes are on the crystal's structure and ground state.", "The gap in r²SCAN is typically 20 to 30% too narrow, by our tests."], "caution": "Some of these results are doubtful; see the notes after them.", "values": {"filled_shells": {"Sc 3d": {"electrons_per_atom": 1.2, "centre_eV": -2.19, "lower_mark_eV": -3.6, "upper_mark_eV": -1.1}, "In 5s": {"electrons_per_atom": 0.5, "centre_eV": -4.83, "lower_mark_eV": -5.0, "upper_mark_eV": -3.6}, "In 5p": {"electrons_per_atom": 0.7, "centre_eV": -2.9, "lower_mark_eV": -3.5, "upper_mark_eV": -1.5}, "Ac 6d": {"electrons_per_atom": 1.1, "centre_eV": -2.18, "lower_mark_eV": -3.8, "upper_mark_eV": -0.9}, "Ac 5f": {"electrons_per_atom": 0.4, "centre_eV": -1.76, "lower_mark_eV": -4.1, "upper_mark_eV": -0.6}, "O 2p": {"electrons_per_atom": 4.9, "centre_eV": -1.62, "lower_mark_eV": -3.4, "upper_mark_eV": -0.5}}, "shares_within_0.3_eV_of_the_valence_band_top_percent": {"O 2p": 92, "Ac 6d": 1, "Ac 5f": 1, "the rest": 5}, "shares_within_0.3_eV_of_the_conduction_band_bottom_percent": {"In 5s": 17, "O 2p": 12, "Ac 5f": 3, "Ac 6d": 1, "Sc 3d": 1, "the rest": 66}, "shares_of_the_highest_filled_state_percent": {"O 2p": 94, "the rest": 5}, "shares_of_the_lowest_empty_state_percent": {"In 5s": 15, "O 2p": 10, "Ac 5f": 2, "Ac 6d": 1, "the rest": 72}}, "structure": {"cell": {"a": 5.842, "b": 5.912, "c": 10.135, "beta": 125.13}, "sites": [["Sc", "2a", 0, 0, 0], ["In", "2d", 0.5, 0, 0.5], ["Ac", "4e", 0.2414, 0.0377, 0.7502], ["O", "4e", 0.1593, 0.2144, 0.4529], ["O", "4e", 0.2403, 0.7066, 0.4546], ["O", "4e", 0.3317, 0.0256, 0.2459]], "relaxed_in": "r²SCAN", "starting_structure": "a calculated one from the Alexandria database"}, "ground_state": {"method": "r²SCAN", "program": "our DFT code", "energy_above_hull_meV_per_atom": 0, "magnetic_order": "none"}, "notes_on_the_results": {"notes": ["The rest of the states lies in shells that aren't named, such as most elements' outer s, or in no orbital, as between the atoms. At the conduction-band bottom it is so large that the named shells are a poor description. Most metals' empty p shells aren't projected on, so their neighbours' counts and shares take in part of that weight."]}, "run_times": {"this_property": ["Our DFT code, r²SCAN single point with density of states (20 atoms, 75 k-points, 700-point k-mesh for the density of states): 76 s on 16 vCPUs (Intel Xeon)."]}}